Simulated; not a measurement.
{"formula": "LaY2TaO7", "space_group": "Cmcm", "property": "surface energy and band edges", "of": {"face": "(0 1 1)", "termination": "O, with 2 O at 0.19 Å beneath it as cut"}, "method": {"name": "r²SCAN on a slab, with HSE06 for the band edges that are marked so", "program": "dft", "known_error": "In our tests on ten faces, ionisation energies were on average 0.4 eV off in HSE06 and 0.8 in r²SCAN, and up to 1.1 and 1.7 too low (MgO), and seven faces' affinities 0.3 and 0.4 eV off on average, and up to 0.9 and 1.2; the surface energy is untested."}, "notes": ["The band edges are the crystal's own, and leave out the face's states in the gap.", "The cut breaks 8.1 Y–O (2.30 to 2.45 Å), 4.1 La–O (2.40 to 2.44 Å) and 2.0 Ta–O (2.01 Å) bonds per nm², for the two new faces together.", "The slab is bare and stoichiometric. A learned potential (PET-OMat) chose its cut and starting positions, from which r²SCAN relaxed it, with its middle held. A reconstruction may have been missed.", "The values leave out spin–orbit coupling.", "The remaining notes are on the crystal's structure and ground state.", "In a wide-gap oxide of Ti, V, Nb, Ta, Mo or W, the gap in r²SCAN is typically 0 to 15% below the measured edge of absorption, by our tests."], "values": {"surface_energy_J_per_m2": 0.95, "ionisation_energy_eV": 6.33, "electron_affinity_eV": 2.1, "ionisation_energy_hse06_eV": 7.04, "electron_affinity_hse06_eV": 1.73, "gap_at_face_eV": 3.96, "filled_surface_states_above_valence_top_eV": 0.27, "tensile_surface_stress_averaged_over_directions_N_per_m": 2.2, "outer_atoms_move_out_from_slab_middle_A": {"O": -0.06}}, "structure": {"cell": {"a": 7.535, "b": 10.581, "c": 7.6}, "sites": [["La", "4a", 0, 0, 0], ["Y", "8g", 0.2333, 0.266, 0.25], ["Ta", "4b", 0, 0.5, 0], ["O", "4c", 0, 0.1451, 0.25], ["O", "4c", 0, 0.4384, 0.25], ["O", "4c", 0, 0.8614, 0.25], ["O", "16h", 0.1919, 0.3741, 0.5317]], "relaxed_in": "r²SCAN", "starting_structure": "a guess, made by putting other elements into another crystal's structure, and relaxing or resizing it with learned potentials", "slab": {"atoms": 132, "thickness_A": 18.5, "surface_cell": {"a": 7.54, "b": 13.03, "gamma": 90.0}}}, "ground_state": {"method": "r²SCAN", "program": "dft", "energy_above_hull_meV_per_atom": 0, "magnetic_order": "none"}, "run_times": {"this_property": ["The learned potential PET-OMat, first guess at the structure, which DFT may not use (22 atoms): 11 s on 4 vCPUs (AMD EPYC).", "The learned potential PET-OMat, screening and relaxations of candidate slabs, 4 runs: from 2.0 min (at most 128 atoms, 1 face) to 7.9 min (at most 128 atoms, 13 faces) on 16 vCPUs (AMD EPYC), summing to 17 min.", "r²SCAN relaxation in a fixed cell, 6 runs (cell with vacuum): from 20 s (44 atoms, 9 k-points, 6 steps) to 91 s (132 atoms, 6 k-points, 6 steps) on 16 vCPUs (AMD EPYC), summing to 4.8 min.", "r²SCAN single point, 9 runs (cell with vacuum): from 10 s (88 atoms, 2 k-points) to 55 s (132 atoms, 6 k-points) on 16 vCPUs (AMD EPYC), summing to 4.3 min.", "r²SCAN single point, 5 runs: from 12 s (22 atoms, 48 k-points) to 33 s (44 atoms, 4 k-points, cell with vacuum) on 4 vCPUs (AMD EPYC), summing to 1.7 min.", "r²SCAN single point with band energies, 3 runs (cell with vacuum): from 54 s (66 atoms, 16 k-points, bands at 13 k-points) to 2.1 min (132 atoms, 6 k-points, bands at 14 k-points) on 16 vCPUs (AMD EPYC), summing to 4.2 min.", "r²SCAN single point with band energies, 2 runs (22 atoms, bands at 1 k-point): 9 s (3×3×3 k-mesh) and 12 s (36 k-points) on 4 vCPUs (AMD EPYC).", "HSE06 single point with band energies (22 atoms, 3×3×3 k-mesh, bands at 4 k-points): 16 s on 16 vCPUs (AMD EPYC).", "HSE06 single point, 3 runs (cell with vacuum): from 29 s (44 atoms, 4 k-points) to 77 s (88 atoms, 2 k-points) on 16 vCPUs (AMD EPYC), summing to 2.7 min.", "Together these used 8.9 vCPU-hours.", "These runs were for 3 cuts of its faces together."]}}